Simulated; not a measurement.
{"formula": "CrMnIrGa", "space_group": "F-43m", "property": "Bader charges", "method": {"name": "r²SCAN, with Bader's analysis of the density", "program": "our DFT code", "known_error": "In our tests on over 100 crystals, our DFT code's and VASP's mean charges of an element differed by 0.01 e in the median, and by about 0.3 e at most, in perchlorates, where our DFT code's match a calculation with all the electrons."}, "notes": ["A Bader charge is not an oxidation state: in a salt it's usually smaller, and in an alloy it also counts how the atoms share the space.", "Our own script averages the atoms' charges, and gives any maximum of the density on a bond between two like atoms of a non-metal or metalloid to those atoms.", "Electrons between the atoms, as in an electride, count as an atom's unless the density has a maximum there.", "The values leave out spin–orbit coupling.", "The remaining notes are on the crystal's structure and ground state.", "r²SCAN can give a metal moments that are too large, or that the real one lacks, and can choose the wrong order."], "values": {"mean_charges_e": {"Cr": 0.67, "Mn": 0.63, "Ir": -1.58, "Ga": 0.28}, "mean_basin_volumes_Å3": {"Cr": 11.2, "Mn": 10.8, "Ir": 21.0, "Ga": 12.2}}, "structure": {"cell": {"a": 6.043}, "sites": [["Cr", "4a", 0, 0, 0], ["Mn", "4c", 0.25, 0.25, 0.25], ["Ir", "4b", 0.5, 0.5, 0.5], ["Ga", "4d", 0.75, 0.75, 0.75]], "relaxed_in": "r²SCAN", "starting_structure": "a calculated one from the Open Quantum Materials Database"}, "ground_state": {"method": "r²SCAN", "program": "our DFT code", "energy_above_hull_meV_per_atom": 0, "magnetic_order": "ferrimagnetic"}, "run_times": {"this_property": ["Our DFT code, r²SCAN single point with Bader charges (4 atoms, 16×16×16 k-mesh, spin-polarised): 59 s on 4 vCPUs (AMD EPYC)."]}}